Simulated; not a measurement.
{"formula": "Fe2Ni3Ir2", "space_group": "C2/m", "property": "magnetic ground state among collinear orders", "method": {"name": "r²SCAN", "program": "dft", "known_error": "On metals of V to Ni other than oxides and halides in our tests, it told rightly whether a magnet has a net moment or is an antiferromagnet in 82 of 96, made strong magnets' net moments 14% too large on average, and gave moments to 13 of 22 that have no magnetic order. Its competing phases and elements may have used any of our builds. Put on one zero, their energies agreed within 0.13 meV per atom in nine of ten, but about one magnetic run in fifty ended in another state."}, "notes": ["The moments are spins alone, and a site's is that within a sphere whose radius is about 0.4 of its atom's shortest bond.", "A label such as Ni1 counts that element's sites, in the structure's order.", "The values with spin–orbit coupling rest on a further run, with no atom moved and the spins started along c. All the others leave it out.", "Moments that are too large can reverse the polarisation's sign, as they do in iron.", "r²SCAN puts the magnetic metals Cr, Fe and Co too low in energy beside many of their compounds, so one that has been made can seem unstable, most of all where that element is among its competing phases.", "In our tests r²SCAN made most magnetic metals' net moments too large, a few by over half. A weak moment can be several times too large, and even a large one may not be real."], "caution": "Some of these results are doubtful; see the notes after them.", "values": {"magnetic_order": "ferromagnetic", "kind_of_order_is_decided_in_this_method": true, "net_moment_μB_per_formula_unit": 8.7, "magnetisation_T": 1.19, "site_moments_μB": {"Fe": 3.07, "Ni1": 0.88, "Ni2": 0.79, "Ir": 0.25}, "spin_polarisation_at_fermi_level_percent": -31, "with_spin_orbit": {"sizes_of_spin_moments_μB": {"Fe": 3.06, "Ni": 0.8, "Ir": 0.24}, "net_spin_moment_μB_per_formula_unit": 8.6}, "without_it_on_the_same_k_points": {"sizes_of_spin_moments_μB": {"Fe": 3.07, "Ni": 0.81, "Ir": 0.23}, "net_spin_moment_μB_per_formula_unit": 8.63}, "list_of_orders": [{"order": "parallel spins", "energy_meV_per_magnetic_atom": 0}, {"order": "spins opposed in all of the Fe–Fe pairs at 2.74 Å, none at 3.52 Å, none at 3.61 Å and none at 4.36 Å", "energy_meV_per_magnetic_atom": 19.8}, {"order": "spins opposed in none of the Fe–Fe pairs at 2.74 Å, none at 3.52 Å, half at 3.61 Å and 1/4 at 4.36 Å", "energy_meV_per_magnetic_atom": 34}, {"order": "spins opposed in none of the Fe–Fe pairs at 2.74 Å, all at 3.52 Å, none at 3.61 Å and all at 4.36 Å", "energy_meV_per_magnetic_atom": 43}]}, "structure": {"cell": {"a": 8.29, "b": 3.606, "c": 5.762, "beta": 98.18}, "sites": [["Fe", "4i", 0.4266, 0, 0.2717], ["Ni", "2a", 0, 0, 0], ["Ni", "4i", 0.2888, 0, 0.8674], ["Ir", "4i", 0.1408, 0, 0.4224]], "relaxed_in": "r²SCAN", "starting_structure": "a calculated one from the Alexandria database"}, "ground_state": {"method": "r²SCAN", "program": "dft", "energy_above_hull_meV_per_atom": 81}, "notes_on_the_results": {"notes": ["By their coarse meshes of k-points, the list's energies can be several meV off.", "The polarisation is averaged over about 0.1 eV, and is negative since it favours the minority spin.", "This is the lowest state found from 15 collinear starts. The list's distances and energies, per Fe or Ni atom, are from rougher runs with fewer k-points, on the structure relaxed from parallel spins. With the two compared states relaxed and with the full k-points, the best other state lies 18.6 meV per Fe or Ni atom higher. The list leaves out further states, from +45 up."]}}